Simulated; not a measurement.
{"formula": "Ba2SnN2", "space_group": "Cmce", "property": "Mössbauer parameters", "of": {"nucleus": "119Sn"}, "method": {"name": "r²SCAN", "program": "dft", "known_error": "In our tests its isomer shifts missed 27 measured ones by 0.12 mm/s on average, and its splittings were typically a quarter off, and too large for tin(II)."}, "notes": ["The parameters are for atoms at rest. Velocities are for the γ ray of 23.87 keV. The splitting has the sign of eQVzz, for the excited level's tabulated quadrupole moment Q of −132 mb (Stone, IAEA, INDC(NDS)-0833, 2021).", "The isomer shift is against CaSnO₃ or SnO₂, from the density at the nucleus by a straight line that is fitted to the measured shifts of 27 sites. How well it ranks similar crystals hasn't been tested.", "Spin–orbit coupling is left out, which can move the gradients at and beside Sn. In our tests it moved some heavy elements' by next to nothing, and Bi's in Bi₂Se₃ by over half."], "caution": "The crystal's structure or ground state is in some doubt; see the notes after the results.", "structure": {"cell": {"a": 5.766, "b": 12.38, "c": 13.362}, "sites": [["Ba", "8f", 0, 0.042, 0.1433], ["Ba", "8f", 0, 0.1452, 0.5492], ["Sn", "8f", 0, 0.245, 0.3155], ["N", "8f", 0, 0.0813, 0.3558], ["N", "8f", 0, 0.1603, 0.9435]], "relaxed_in": "r²SCAN", "starting_structure": "a calculated one from the Alexandria database"}, "values": {"sites": {"Sn": {"isomer_shift_mm_per_s": 1.87, "quadrupole_splitting_mm_per_s": -2.06, "Vzz_1e21_V_per_m2": 24.6, "asymmetry": 0.23, "Vzz_axis": "along a"}}}, "ground_state": {"method": "r²SCAN", "program": "dft", "energy_above_hull_meV_per_atom": 137, "magnetic_order": "none"}, "notes_on_the_results": {"notes": ["By Löwdin's projections, Sn's valence shell holds 1.25 s and 2.18 p electrons, of which the p orbital along the axis of Vzz holds 0.72 electrons, and the two across it 0.73 each on average. These counts move charge from anions to cations, so they compare only between sites with like neighbours, and to about 0.03 electron. In our tests an imbalance of under 0.2 electron followed the gradient poorly. In a few test crystals an s electron was worth about +3.6 mm/s of shift, and a p electron −0.4.", "The remaining notes are on the crystal's structure and ground state.", "The ground state's bands, in r²SCAN, touch or overlap only slightly, and that functional can close a real gap."]}, "run_times": {"this_property": ["r²SCAN single point with electric field gradients, 2 runs (20 atoms): 25 s (192 k-points) and 44 s (432 k-points) on 16 vCPUs (Intel Xeon).", "r²SCAN single point (20 atoms, 192 k-points): 17 s on 16 vCPUs (AMD EPYC).", "Together these used 23 vCPU-minutes."]}}